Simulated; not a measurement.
{"formula": "CoNi2AuN", "space_group": "P4/mmm", "property": "magnetocrystalline anisotropy and orbital moments", "method": {"name": "r²SCAN with spin–orbit coupling, in the projected form, by second variation, summed by tetrahedra", "program": "dft", "known_error": "On 20 ferromagnetic metals in our tests, given their measured structures and orders, it had the measured easy direction for 16 and the anisotropy constant within a factor of two for 10, but another order can reverse its sign. r²SCAN has no unique form for spins that can tilt. On 60 random magnets with small cells, in the DFT code but with smearing, older PAW data and coarser k-meshes, the spin–orbit part in its multicollinear form, which we trust less, differed from the projected form's by a median of 21%, and had the other sign for 6. In the projected form, second variation came within 10% of self-consistent runs for 56 of the 58 of those that had both."}, "notes": ["The anisotropy field is 2K/M, the magnetic hardness is √(K/μ₀M²), and the bound on the energy product is for a coercivity as large as that field.", "With so heavy an element, second variation can be a third off a self-consistent result.", "The anisotropy is for 0 K, and includes the dipolar energy. We haven't tested the orbital moments against measurements.", "The remaining notes are on the crystal's structure and ground state.", "r²SCAN can give a metal moments that are too large, or that the real one lacks, and can choose the wrong order."], "structure": {"cell": {"a": 3.853, "c": 3.751}, "sites": [["Co", "1a", 0, 0, 0], ["Ni", "2e", 0, 0.5, 0.5], ["Au", "1c", 0.5, 0.5, 0], ["N", "1b", 0, 0, 0.5]], "relaxed_in": "r²SCAN", "starting_structure": "a calculated one from the Alexandria database"}, "values": {"anisotropy_constant_MJ_per_m3": 3.17, "anisotropy_energy_meV_per_magnetic_atom": 1.1, "easy_axis": "c", "direction_is_clear_of_the_k_point_error": true, "anisotropy_field_T": 16, "magnetic_hardness_parameter": 4.02, "bound_on_the_energy_product_kJ_per_m3": 49, "spin_magnetisation_T": 0.5, "orbital_moments_μB": {"spins along c": {"Co": 0.077, "Ni": 0.047, "Au": 0.021, "N": -0.003}, "spins along a": {"Co": 0.034, "Ni": 0.027, "Au": 0.01, "N": 0.005}}}, "ground_state": {"method": "r²SCAN", "program": "dft", "energy_above_hull_meV_per_atom": 10, "magnetic_order": "ferromagnetic"}, "notes_on_the_results": {"notes": ["Spin–orbit coupling is added to the collinear state by second variation. In r²SCAN the spin moments within atomic spheres are Co 1.76, Ni 0.21, N 0.10 μB.", "The easy axis is c. Spins at right angles to it, along a, cost 1.10 meV per magnetic atom more, so K = 3.17 MJ/m³, to within about 0.48 from the k-points and how they are summed.", "In meV per magnetic atom, the energy along a less that along c is made of +0.76 from spin–orbit coupling in second variation with smearing, +0.33 from removing the smearing and +0.01 from the dipolar fields between the atoms (without a sample's shape). Half the change in each element's spin–orbit energy is Co +0.37, Ni +0.51, Au −0.18, N −0.01. That splits what two elements cause together equally between them, and would add up to the first part if second order were exact.", "Orbital moments are means over a site's atoms, projected on orthogonalised (Löwdin) atomic orbitals, in second variation, and positive where parallel to the atom's spin.", "The dipolar part is summed over the spin density of the run without spin–orbit coupling. It leaves out each atom's field on itself, taking an atom to be all the points that lie nearest to it.", "In its projected form, r²SCAN sees the spin density only along the direction that is being tested, so a tilt of the spins away from that direction has no exchange field.", "The finest k-mesh has 18,522 points. The directions' energies are summed on it by tetrahedra, which have no smearing but converge more slowly with the k-mesh. The density, the spin and orbital moments and the elements' shares have a Gaussian smearing of 0.1 eV. The PAW data and the cutoff, of 561 eV, are the defaults of the DFT code."]}, "run_times": {"this_property": ["r²SCAN single point (5 atoms, 686 k-points, spin-polarised): 26 s on 4 vCPUs (Intel Xeon).", "NumPy and SciPy, dipolar sum over the spin density: 4 s on 4 vCPUs (Intel Xeon).", "r²SCAN single point with force-theorem magnetic anisotropy, continued from the converged state, 2 runs (5 atoms, 686 k-points, spin-polarised): 2.3 min (5,488-point k-mesh for the non-self-consistent bands) and 5.1 min (18,522-point k-mesh for the non-self-consistent bands) on 4 vCPUs (Intel Xeon).", "Together these used 32 vCPU-minutes."]}}